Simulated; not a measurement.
{"formula": "Mn3Cr2Si3O12", "space_group": "Ia-3d", "property": "electronic permittivity and Born charges", "method": {"name": "HSE06 perturbation theory, with the ions held, on the structure from r²SCAN+U (U = 1.7 eV on Mn and 1 eV on Cr), in its magnetic order", "program": "dft", "known_error": "In our tests of HSE06 on 15 magnetic insulators, beside four in which it gave no value or didn't finish, the electronic permittivity was typically 6% from the measured one, and no crystal's mean error was much over 10%, except in two compounds of Eu, whose values were 20 and 51% too high."}, "notes": ["The indices and the reflectance, at normal incidence, hold well below the gap and above the vibrations, and the polarisability is by Clausius and Mossotti's relation.", "Tensors have x along a and y in the plane of a and b, and a Born tensor is that of the atom at its site's listed position, with a row for each direction of the field.", "The structure's stability wasn't tested in HSE06.", "The remaining notes are on the crystal's structure and ground state.", "In our tests on oxides, the gap in r²SCAN with a U missed measured ones by 0.5 eV on average, and was about as often too wide as too narrow.", "r²SCAN+U can choose the wrong magnetic order, or give one to a crystal that really has none."], "values": {"electronic_permittivity": 3.64, "refractive_index": 1.91, "principal_refractive_indices": [1.908, 1.908, 1.908], "birefringence": 0.0, "reflectance_below_the_gap": 0.098, "electronic_polarisability_Å3_per_formula_unit": 22.8, "electronic_permittivity_tensor": [[3.64, 0, 0], [0, 3.64, 0], [0, 0, 3.64]], "born_charges_e": [{"site": "Mn", "mean": 2.51, "tensor": [[2.6, 0, 0], [0, 2.46, 0.11], [0, 0.11, 2.46]]}, {"site": "Cr", "mean": 3.26, "tensor": [[3.26, -0.22, -0.06], [-0.06, 3.26, -0.22], [-0.22, -0.06, 3.26]]}, {"site": "Si", "mean": 3.49, "tensor": [[3.87, 0, 0], [0, 3.3, -0.31], [0, 0.31, 3.3]]}, {"site": "O", "mean": -2.04, "tensor": [[-1.9, 0.07, -0.43], [0.1, -1.63, 0.03], [-0.5, 0.13, -2.59]]}]}, "structure": {"cell": {"a": 11.782}, "sites": [["Mn", "24c", 0.125, 0, 0.25], ["Cr", "16a", 0, 0, 0], ["Si", "24d", 0.375, 0, 0.25], ["O", "96h", 0.036, 0.0509, 0.6558]], "relaxed_in": "r²SCAN+U (U = 1.7 eV on Mn and 1 eV on Cr)", "starting_structure": "a calculated one from the Materials Project"}, "ground_state": {"method": "r²SCAN+U", "program": "dft", "energy_above_hull_meV_per_atom": 14, "magnetic_order": "ferromagnetic"}, "run_times": {"this_property": ["HSE06 single point (80 atoms, 2×2×2 k-mesh, spin-polarised): 3.2 min on 16 vCPUs (Intel Xeon).", "HSE06 DFPT permittivity and Born charges with their ground state (80 atoms, 2×2×2 k-mesh, further k-points of its own for the field's response, spin-polarised): 17 min on 32 vCPUs (Intel Xeon).", "Together these used 9.9 vCPU-hours."]}}